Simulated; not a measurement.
{"formula": "Y6WBi2", "space_group": "P-62m", "property": "relaxed structure and formation energy", "method": {"name": "r²SCAN+rVV10", "program": "dft", "known_error": "On compounds with a large volume per atom in our tests, it missed measured formation enthalpies by 0.06 eV per atom and volumes by 1.7% on average. Its competing phases and elements may have used any of our builds. Put on one zero, their energies agreed within 0.13 meV per atom in nine of ten, but about one magnetic run in fifty ended in another state."}, "notes": ["A learned potential took the relaxation's first steps, and DFT finished it. No distortion of lower symmetry was looked for, except any that an order of spins or orbitals brings, so the crystal may be unstable against one.", "The hull is built from a list of measured and predicted phases of these elements, in the same method. Most of those were relaxed by a learned potential and then loosely by DFT, which in a few left the potential's cell as it was.", "In our tests the cohesive energies of 22 transition metals missed by 0.4 eV per atom on average, and a compound carries its elements' errors in proportion.", "Without spin–orbit coupling, which lowers free atoms of Tl, Pb, Bi and Po, the cohesive energy is too high.", "The states at the Fermi level are averaged over about 0.1 eV.", "A label such as Y1 counts that element's sites, in the structure's order.", "Our list of phases has no other structure of this formula, so none was compared.", "The magnetic orders were compared without spin–orbit coupling, which is strong on W, and can change which is lowest."], "caution": "Some of these results are doubtful; see the notes after them.", "values": {"formation_energy_eV_per_atom": -0.454, "energy_above_hull_meV_per_atom": 73, "cohesive_energy_eV_per_atom": 4.85, "band_gap_eV": 0.0, "states_at_fermi_level_per_eV_per_atom": 0.49, "unenhanced_sommerfeld_coefficient_mJ_per_K2_per_mol_of_atoms": 1.16, "density_g_per_cm3": 7.3, "volume_Å3_per_atom": 28.7, "magnetic_order": "ferrimagnetic", "kind_of_order_is_decided_in_this_method": true, "net_moment_μB_per_formula_unit": 0.66, "formation_energy_with_spin_orbit_eV_per_atom": -0.433, "band_gap_with_spin_orbit_eV": 0.0, "states_at_fermi_level_with_spin_orbit_per_eV_per_atom": 0.49, "dimensions_of_bonding": 3, "is_polar": false, "nearest_neighbours_Å": {"Y–W": 2.94, "Y–Bi": 3.21}, "neighbours": {"Y1": "1 W at 3.24 Å, 4 Bi at 3.35 Å and 6 Y (4 at 3.58 and 2 at 3.75 Å)", "Y2": "2 W at 2.94 Å, 2 Bi at 3.21 Å and 8 Y (2 at 3.37, 4 at 3.58 and 2 at 3.75 Å)", "W": "9 Y (6 at 2.94 and 3 at 3.24 Å) [tricapped trigonal prism]", "Bi": "9 Y (3 at 3.21 and 6 at 3.35 Å)"}, "lowest_mixture_of_other_formulas": [{"formula": "Y5Bi3", "space_group": "Pnma", "share_of_atoms": 0.593, "formation_energy_eV_per_atom": -0.889, "structure_is_from": "the Materials Project"}, {"formula": "Y", "share_of_atoms": 0.296}, {"formula": "W", "share_of_atoms": 0.111}], "energy_above_that_mixture_meV_per_atom": 73}, "structure": {"cell": {"a": 8.228, "c": 4.406}, "sites": [["Y", "3f", 0.3943, 0, 0], ["Y", "3g", 0.7633, 0, 0.5], ["W", "1a", 0, 0, 0], ["Bi", "2d", "1/3", "2/3", 0.5]], "relaxed_in": "r²SCAN+rVV10", "before_relaxation": {"source": "a calculated one from the Alexandria database", "space_group": "P-62m", "cell": {"a": 8.3, "c": 4.408}, "sites": [["Y", "3f", 0.3905, 0, 0], ["Y", "3g", 0.7632, 0, 0.5], ["W", "1a", 0, 0, 0], ["Bi", "2d", "1/3", "2/3", 0.5]]}}, "notes_on_the_results": {"notes": ["The values with spin–orbit coupling rest on a further run, with no atom moved and the spins started along c. All the others leave it out. In our tests on four compounds of Pb, formation energies lay 0.12 eV per atom below measured enthalpies on average without the coupling, and 0.03 below with it. The coupling's change in the states at the Fermi level is only rough, above all near a band's edge, since its tetrahedra aren't corrected for the bands' curvature.", "The formation energy is relative to hcp Y (ferromagnetic in r²SCAN+rVV10, unlike the real metal; the moments lower that metal by about 40 meV per Y atom), bcc W and rhombohedral Bi.", "DFT often gives a metal weak moments that the real one lacks, so this one's may not be real."]}, "run_times": {"relaxation_and_ground_state": ["The learned potential PET-MAD, first guess at the structure, which DFT may not use (9 atoms): 8 s on 4 vCPUs (AMD EPYC).", "r²SCAN+rVV10 single point, 5 runs (9 atoms): from 11 s (225 k-points, light settings) to 46 s (250 k-points, spin-polarised, light settings) on 4 vCPUs (AMD EPYC), summing to 2.5 min.", "r²SCAN+rVV10 single point, 8 runs (spin-polarised): from 18 s (9 atoms, 324 k-points, light settings) to 8.9 min (36 atoms, 108 k-points, light settings) on 16 vCPUs (AMD EPYC), summing to 13 min.", "r²SCAN+rVV10 relaxation, 2 runs (9 atoms, 225 k-points, 5 steps): 12 s and 37 s (spin-polarised) on 16 vCPUs (AMD EPYC).", "r²SCAN+rVV10 single point with band energies (9 atoms, 396 k-points, bands at 98 k-points, spin-polarised): 42 s on 16 vCPUs (AMD EPYC).", "r²SCAN+rVV10 single point with density of states (9 atoms, 112 k-points, 896-point k-mesh for the density of states, spin-polarised): 20 s on 16 vCPUs (AMD EPYC).", "r²SCAN+rVV10+SOC single point with density of states (9 atoms, 112 k-points, 896-point k-mesh for the density of states): 42 s on 16 vCPUs (AMD EPYC).", "Together these used 4.4 vCPU-hours."]}}